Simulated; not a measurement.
{"material": "amorphous Ge₄₅Te₃₉Se₁₆", "nominal_atomic_percent": {"Ge": 45.0, "Se": 16.0, "Te": 39.0}, "how_its_cells_were_made": "A learned potential (a NEP) cooled 6 melts of about 100 atoms (starting temperature 1200 K) at 0.7 to 2.1 K/ps, under 0.3 GPa, and another, PET-MAD, annealed them. VASP, in r²SCAN+rVV10 without spin, then relaxed each glass's atoms and volume at 0 K. The melts were cooled under a load, which was chosen to bring six trial glasses near their measured densities. So fast a quench leaves more disorder than a real glass has, and the composition may really crystallise or unmix.", "remarks": ["Some of these results are doubtful; see the notes after them."], "cell": "Number 1 of 5. One cell's values scatter about the glass's.", "atoms_in_the_cell": {"Ge": 45, "Se": 16, "Te": 39}, "structure": {"method": "A learned potential's quench, last relaxed in r²SCAN+rVV10 by our DFT code.", "cubic_cell_side_angstrom": 14.401, "positions_angstrom": {"Ge": [[5.12, 2.8, 7.62], [11.79, 7.36, 0.76], [2.14, 3.87, 4.77], [11.0, 6.27, 7.87], [8.84, 14.2, 4.3], [13.86, 13.17, 11.25], [9.28, 13.1, 13.21], [5.97, 3.15, 5.21], [10.98, 2.15, 2.94], [4.59, 8.98, 9.41], [13.08, 13.25, 2.25], [4.53, 11.16, 14.39], [7.72, 8.59, 14.08], [0.95, 10.83, 4.79], [5.99, 4.19, 1.68], [8.44, 10.61, 7.36], [0.22, 7.23, 9.11], [9.34, 2.17, 7.17], [10.46, 12.13, 4.42], [4.71, 0.3, 2.54], [3.47, 1.48, 12.93], [4.61, 11.19, 3.7], [13.7, 7.85, 6.06], [1.11, 9.12, 11.2], [8.62, 7.4, 8.16], [4.67, 13.62, 9.45], [9.29, 4.18, 3.56], [12.67, 3.36, 8.13], [13.52, 2.3, 3.16], [4.3, 10.65, 6.17], [4.06, 8.04, 12.68], [6.59, 0.39, 10.42], [0.8, 4.4, 10.71], [10.43, 1.38, 10.79], [3.8, 12.17, 11.41], [6.17, 5.0, 12.12], [2.19, 4.56, 13.79], [11.33, 9.87, 0.99], [9.79, 5.97, 0.22], [5.89, 0.82, 12.76], [12.92, 6.24, 2.72], [1.52, 14.32, 4.45], [12.02, 9.77, 8.54], [12.6, 4.44, 12.77], [5.5, 6.63, 6.79]], "Se": [[3.14, 2.55, 0.61], [6.54, 6.66, 9.11], [2.48, 10.76, 9.91], [0.25, 9.4, 7.59], [11.36, 8.29, 6.38], [0.31, 0.57, 1.86], [10.77, 1.16, 5.19], [5.78, 13.17, 4.21], [3.37, 7.1, 10.61], [3.41, 1.61, 4.39], [0.46, 2.77, 8.99], [14.4, 5.79, 6.92], [0.07, 3.0, 12.74], [10.31, 11.92, 6.89], [3.63, 8.46, 7.04], [12.15, 7.49, 9.77]], "Te": [[9.15, 9.58, 9.62], [11.66, 0.69, 8.47], [11.61, 5.06, 4.6], [9.78, 10.3, 13.27], [4.78, 5.2, 3.94], [5.64, 9.57, 1.97], [3.38, 3.6, 11.35], [7.5, 0.38, 6.63], [7.04, 2.84, 9.48], [0.38, 4.42, 2.14], [10.95, 3.62, 0.22], [3.47, 4.82, 7.53], [8.65, 6.61, 12.34], [5.99, 11.67, 7.97], [14.37, 2.1, 5.62], [12.05, 0.16, 12.53], [14.01, 13.56, 8.7], [2.31, 12.36, 6.58], [13.22, 12.63, 4.84], [5.99, 9.88, 12.35], [10.02, 9.75, 3.21], [7.71, 8.62, 5.86], [6.63, 13.36, 0.01], [3.33, 1.02, 8.23], [8.15, 4.47, 6.06], [8.01, 6.21, 2.15], [4.84, 6.14, 14.26], [8.58, 13.14, 10.51], [1.85, 13.64, 12.67], [11.27, 4.13, 10.53], [0.01, 8.27, 3.59], [10.68, 14.11, 1.73], [13.52, 6.85, 13.3], [2.1, 9.31, 13.77], [6.96, 1.92, 2.98], [2.34, 11.97, 2.65], [13.48, 11.34, 0.52], [13.24, 10.65, 11.48], [7.35, 2.87, 13.45]]}}, "density": {"method": "The volume that VASP's r²SCAN+rVV10 gave after the learned potential's quench.", "known_error": "It was about 4% under the measured density in 32 chalcogenide glasses and films.", "g_per_cm3": 5.29}, "thermal_conductivity": {"method": "Calculated by the harmonic theory of Allen and Feldman, in r²SCAN+rVV10 without spin, by our plane-wave PAW DFT code. That relaxed the cell's atoms again at its volume, to 0.003 eV/Å, and found its force constants by perturbation theory, at 300 eV and Γ. They were interpolated to 4×4×4 wavevectors. The long-ranged forces of the Born charges are left out in this cell, where the filled and empty levels at that k-point, which may be a defect's, lie within 0.5 eV, and the levels there are smeared by 0.05 eV. A mode's diffusivity sums its couplings to the others by the heat flux, and we gave that sum's delta function a Gaussian's standard deviation of 0.33 meV, which is four spacings of the lower half of the modes. The modes have Bose–Einstein statistics, and the structure is frozen at every temperature. Anharmonicity, the long free paths of sound waves, any electrons' heat and a film's interfaces are left out.", "known_error": "It usually reads low, and it failed its check on changes. For about 35 chalcogenide glasses and films at room temperature, it gave a median of about 0.75 of the measured value, and 0.6 to 1.15 for eight in ten. Most bulk selenides read about 0.7, as did Ge₂Sb₂Te₅, the best-measured film, while one laboratory's films and two Te-rich glasses mostly read high. It followed the changes among bulk Ge–Ga–Se glasses, but among like tellurides it did worse than assuming none. Other temperatures are unchecked, and many such glasses soften or crystallise below 600 K.", "at_300_k_w_per_m_k": 0.169, "along_x_y_and_z_at_300_k_w_per_m_k": [0.182, 0.174, 0.152], "by_temperature_w_per_m_k": {"100 K": 0.156, "150 K": 0.164, "200 K": 0.167, "250 K": 0.169, "300 K": 0.169, "400 K": 0.17, "500 K": 0.171, "600 K": 0.171}}, "notes_on_the_results": {"remarks": ["2 of the 6 melts showed Bragg peaks at first, and ended amorphous only when cooled again, faster.", "1 of the 6 melts ended with crystallites or stacked layers, and is left out."]}, "run_times": ["r²SCAN+rVV10 relaxation, perturbation theory and Allen–Feldman sums in our DFT code (100 atoms): 831 s on 16 vCPUs (AMD EPYC)."]}